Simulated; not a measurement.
{"formula": "Rb2TeBr6", "space_group": "Fm-3m", "property": "the gap and the moments in a hybrid functional", "method": {"name": "a hybrid functional, starting from the crystal as relaxed in r²SCAN+rVV10", "program": "dft", "settings": {"hybrid": "r2SCANh"}, "run_in": "r²SCANh", "as_run": ["The DFT code calculated the crystal as relaxed in r²SCAN+rVV10, with no atom moved, in r²SCANh, which has 10% exact exchange at every range, with the rest of exchange and correlation from r²SCAN."], "in_general": "Bands and any moments are made self-consistent in the hybrid from the ground state's magnetic order, with atoms held and without spin–orbit coupling. The less a crystal screens, the more exact exchange it needs. In our tests against 125 nonmagnetic solids' measured gaps, HSE06 was mostly nearer where PBE0 gave under 5 eV, which averaged 0.5 too wide. PBE0 was nearer above. Beyond 6.5 eV both fell short. The DFT code gives the levels and the moments, and our own scripts find the band edges among them."}, "notes": ["The DFT code calculated the crystal as relaxed in r²SCAN+rVV10, with no atom moved, in r²SCANh, which has 10% exact exchange at every range, with the rest of exchange and correlation from r²SCAN."], "structure": {"cell": {"a": 10.701}, "sites": [["Rb", "8c", 0.25, 0.25, 0.25], ["Te", "4a", 0, 0, 0], ["Br", "24e", 0.2528, 0, 0]], "relaxed_in": "r²SCAN+rVV10", "starting_structure": "a calculated one from the Materials Project"}, "values": {"band_gap_by_r²SCANh_in_eV": 2.48}, "notes_on_the_results": {"notes": ["Band gap (r²SCANh): 2.48 eV, indirect, from X to L. The least direct gap is 2.80 eV, at L. r²SCAN+rVV10's own gap is 2.01 eV, from W to L, and its least direct gap is 2.33 eV."]}, "run_times": {"this_calculation": ["r²SCANh single point with band energies (9 atoms, 3×3×3 k-mesh, bands at 3 k-points): 10 s on 16 vCPUs (AMD EPYC)."]}}